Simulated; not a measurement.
{"formula": "Sc2MgFeC", "space_group": "P4/mmm", "property": "altermagnetism and spin splitting", "method": {"name": "r²SCAN", "program": "dft", "known_error": "Its classing of a given order agreed with a second analysis for all 137 antiferromagnets in our tests, so it is as sure as the calculated order and structure."}, "notes": ["The remaining notes are on the crystal's structure and ground state.", "r²SCAN puts the magnetic metals Cr, Fe and Co too low in energy beside many of their compounds, so one that has been made can seem unstable, most of all where that element is among its competing phases.", "r²SCAN can give a metal moments that are too large, or that the real one lacks, and can choose the wrong order."], "values": {"is_altermagnet": false, "largest_spin_moment_within_a_sphere_μB": 1.85}, "structure": {"cell": {"a": 4.661, "c": 3.748}, "sites": [["Sc", "2e", 0, 0.5, 0.5], ["Mg", "1a", 0, 0, 0], ["Fe", "1c", 0.5, 0.5, 0], ["C", "1d", 0.5, 0.5, 0.5]], "relaxed_in": "r²SCAN", "starting_structure": "a calculated one from the Alexandria database"}, "ground_state": {"method": "r²SCAN", "program": "dft", "energy_above_hull_meV_per_atom": 96, "magnetic_order": "antiferromagnetic"}, "notes_on_the_results": {"notes": ["In the calculated order, spins are opposed in all of the Fe–Fe pairs at 3.75 Å and in all at 4.66 Å. The real crystal's pattern can be another.", "It isn't an altermagnet, since a translation takes one spin's atoms to the other's, which makes the two spins' bands the same at every k-point. None of the orders that were searched is one."]}}